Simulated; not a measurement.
{"film": "amorphous In–Ga–Zn oxide (In:Ga:Zn = 2:1:1)", "defect": "one H in an oxygen vacancy", "method": "Plane-wave PAW DFT in VASP 6.6.1, with the potentials In_d, Ga_d_GW, Zn, O and H, at 450 eV, in a periodic amorphous cell of about 72 metal atoms, made self-consistent at the one k-point (¼, ¼, ¼). Each run begins with a rough one in PBEsol, which in a charged cell gives a BRMIX warning, as it starts from neutral atoms. Every run is a single point at a structure that r²SCAN relaxed in our DFT code, in a cell that a learned potential had quenched. A defect's structure is a minimum from a search about one site. It needn't be the lowest there, nor its charge the stable one. The cell has one defect for about 100 O, and a uniform background cancels any charge. Its O are matched to the perfect film's by the least movement, which also names any vacant site, and a distance from the defect is from the nearest of that site and its H. r²SCAN and LAK are meta-GGAs, and HSE06 is a screened hybrid. A quadrupole coupling, as NMR sees it, is C_Q = eQV_zz/h, where V_zz is the largest principal value in size of the electric field gradient at the nucleus, with the atoms at rest and no spin. η is that tensor's asymmetry, from 0 to 1, and near 1 the sign of C_Q means little. Q is 2.85783 for ²H, −25.58 for ¹⁷O, 772 for ¹¹⁵In, 107 for ⁷¹Ga and 122 for ⁶⁷Zn, in mb (Pyykkö, Mol. Phys. 116, 1328, 2018), the last good to 8%. The cores are frozen, so their polarisation is left out. The atoms described are any H, any hydroxyl's O, the nearest metal to any H on metal and, where electrons are trapped, the nearby metal or pair of metals whose spheres gain most s electrons in r²SCAN. Beside an H, those must also match the metals that hold the electrons in our DFT code. If that leaves no O or no metal, the most changed one is added, which is that within 4 Å whose 1s level the defect moves most, up or down. In, Ga and Zn count as bonded to O within 2.65, 2.35 and 2.5 Å, and to H within 2.45, 2.2 and 2.25, and H to O within 1.3.", "film's_making": "The film is modelled by 8 cubic, periodic and stoichiometric cells of 171 atoms, with no surface and no hydrogen of their own. A learned potential cooled each from a melt, at 10 K/ps from 1,900 to 700 K, at no pressure. r²SCAN relaxed the cells to zero pressure, though a cube keeps a shear stress of about 1 GPa, and aged them: it put a vacancy (neutral, and +2) or a proton at each O, or a hydride beside each metal atom, relaxed, undid that and relaxed again, and kept any form that was over 0.04 eV lower with no O–O or metal–metal bond. A wider search can still find lower ones. A sputtered or ALD film isn't made so, and its structure may differ.", "known_errors": "Against PySCF's r²SCAN with all electrons in 11 small molecules, the gradients at In, Ga and Zn were on average 10 to 12% too small with the usual potentials, and 2 to 4% with semicore ones, which free the next s and p shells. With either they were about 4% too small at O, and 3% too large at H. In four cells of amorphous InGaZnO₄, semicore potentials raised In's by 10%, Ga's by 9% and Zn's by 4%. No value here is corrected for that. In five defects' cells with the usual potentials, a cutoff of 600 eV or four k-points moved an element's in r²SCAN by under 1% on average. No larger cell was tried, and no second code has repeated a film.", "lab_check": "Against seven measured couplings of Zn, Ga and O in crystalline oxides and hydroxides, r²SCAN's median miss was 20%, which misses our bar of 15%, LAK's 20% and HSE06's 18%. r²SCAN's were 20 to 26% too small at three Ga, 43% at the one Zn, and up to 17% too large at three O. With semicore potentials, which we tried afterwards, its median miss was 18%. We found none at In or H, or in a film.", "series": "Quadrupole couplings: single H atoms in oxygen vacancies in amorphous In–Ga–Zn oxide (In:Ga:Zn = 2:1:1)", "cell": {"name": "cell 8, site 126", "atoms_with_no_defect": "In36 Ga18 Zn18 O99", "side_Å": 12.94, "film's_density_g/cm³": 6.1}, "charge": "+1", "hydrogen_is": "H on metal", "metals_about_the_vacant_site_in_the_perfect_film": "InGa2", "atoms_within_4_Å_of_the_defect_or_described_below,_by_their_numbers_in_this_cell,_xyz_in_Å": "the vacant site: 0.27 -0.26 0.14; H 170: 0.00 0.00 0.00; Ga 42: 0.89 0.77 -1.12; In 35: -1.90 -0.69 0.70; O 112: 1.42 -1.87 1.08; Ga 39: 1.13 -0.42 2.16; O 152: -0.66 -0.76 2.42; O 73: -0.22 0.51 -2.54; O 139: -0.86 2.55 -0.41; O 148: 2.28 -0.45 -1.70; O 134: 1.26 1.40 2.17; O 82: 1.82 2.27 -0.67; In 7: 2.53 -2.16 -0.54; O 88: -1.34 -2.89 0.44; O 79: -3.00 -0.13 -1.00; Zn 69: -2.05 1.62 -1.91; Zn 59: 0.27 -3.40 1.38; In 0: 0.72 3.20 0.98; O 83: -2.67 1.20 1.79; O 118: 1.04 -3.05 -1.86; Zn 60: -1.31 0.84 3.20; In 22: 0.95 -1.45 -3.29; In 15: -1.12 -3.49 -1.59; O 137: 2.39 -1.14 3.34; O 117: -1.42 -2.05 -3.11", "nuclei": [{"nucleus": "²H of atom 170", "is": "an H on metal", "neighbours_(and_how_many_O_each_metal_has)": "Ga at 1.63 Å (3 O), In at 2.14 Å (5 O); nearest O at 2.59 and 2.60 Å", "C_Q_MHz": {"r²SCAN": 0.073, "LAK": 0.076, "HSE06": 0.075}, "η": {"r²SCAN": 0.17, "LAK": 0.17, "HSE06": 0.17}}, {"nucleus": "¹⁷O of atom 137", "is": "the most changed O within 4 Å", "neighbours_(and_how_many_O_each_metal_has)": "Ga at 1.87 Å (4 O), Ga at 1.88 Å (4 O), Zn at 2.06 Å (4 O), In at 2.35 Å (6 O)", "from_the_defect_Å": 3.94, "in_the_perfect_film": "Ga at 1.92 Å (5 O), Ga at 1.98 Å (5 O), Zn at 2.04 Å (4 O), In at 2.29 Å (6 O)", "moved_from_there_Å": 0.19, "in_the_perfect_film_in_r²SCAN": {"C_Q_MHz": 1.49, "η": 0.87}, "C_Q_MHz": {"r²SCAN": -2.65, "LAK": -2.57, "HSE06": -2.74}, "η": {"r²SCAN": 0.52, "LAK": 0.56, "HSE06": 0.44}}, {"nucleus": "⁷¹Ga of atom 42", "is": "the nearest metal to an H on metal", "neighbours": "O at 1.82, 1.82 and 1.94 Å; H at 1.63 Å; nearest metal In at 3.10 Å", "from_the_defect_Å": 1.63, "in_the_perfect_film": "O at 1.81, 1.82, 1.83 and 1.95 Å; nearest metal In at 3.08 Å", "moved_from_there_Å": 0.1, "in_the_perfect_film_in_r²SCAN": {"C_Q_MHz": 22.8, "η": 0.72}, "C_Q_MHz": {"r²SCAN": -20.3, "LAK": -20.5, "HSE06": -21.3}, "η": {"r²SCAN": 0.95, "LAK": 0.96, "HSE06": 0.9}}], "other_atoms_within_4_Å": {"columns": "the atom (and its neighbours), its distance from the defect in Å, C_Q in MHz in the perfect film in r²SCAN, the same here in r²SCAN, LAK and HSE06, and η here in r²SCAN", "rows": ["In 35 (5 O and 1 H, was 6 O) 2.14 211 -212 -212 -227 0.68", "O 112 (InGaZn, was InGa2Zn) 2.19 -1.42 5.06 4.79 5.22 0.52", "Ga 39 (4 O, was 5 O) 2.20 9.0 27.5 27.6 28.4 0.35", "O 152 (InGaZn) 2.51 2.33 -3.04 -2.88 -3.16 0.77", "O 73 (In2GaZn) 2.60 -3.15 -3.19 -3.00 -3.35 0.92", "O 139 (In3Zn) 2.73 -0.96 -0.96 -0.91 -0.95 0.82", "O 148 (In2GaZn) 2.74 -1.98 -1.93 -1.84 -2.01 0.71", "O 134 (InGaZn) 2.80 4.04 4.65 4.37 4.81 0.65", "O 82 (InGa2) 2.98 -4.62 -4.63 -4.39 -4.80 0.34", "In 7 (5 O) 3.02 -221 -194 -193 -202 0.97", "O 88 (In2Zn2) 3.10 3.21 3.33 3.18 3.46 0.61", "O 79 (InGaZn2) 3.17 3.15 3.52 3.27 3.68 0.65", "Zn 69 (6 O) 3.24 8.2 8.8 9.1 9.1 0.74", "Zn 59 (4 O) 3.38 -22.3 22.8 23.0 23.3 0.88", "In 0 (6 O) 3.43 -149 -176 -172 -185 0.47", "O 83 (In3Zn) 3.43 2.32 2.07 2.01 2.22 0.69", "O 118 (In4) 3.52 2.05 2.20 2.01 2.39 0.85", "Zn 60 (4 O) 3.56 -30.2 -29.0 -29.2 -30.4 0.34", "In 22 (7 O) 3.69 -255 -252 -251 -266 0.92", "In 15 (5 O) 3.92 -82 -82 -81 -88 0.47", "O 117 (In2GaZn) 3.98 -3.52 -3.52 -3.40 -3.62 0.58"]}, "run_times": ["r²SCAN ground state, with core levels and field gradients, in VASP, 2 runs (171 atoms): 597 to 1,074 s each on 16 vCPUs (AMD EPYC, Intel Xeon).", "LAK ground state, with core levels and field gradients, in VASP (171 atoms): 833 s on 16 vCPUs (AMD EPYC).", "HSE06 ground state, with core levels and field gradients, in VASP (171 atoms): 3,851 s on 16 vCPUs (AMD EPYC)."]}